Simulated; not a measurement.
{"formula": "CoSi2", "space_group": "Fm-3m", "property": "dilute substitutional solute", "of": {"solute": "Cr"}, "method": {"name": "r²SCAN supercell, relaxed in a fixed cell and corrected for its strain", "program": "dft", "known_error": "In pure non-magnetic metals, plain r²SCAN missed 22 measured heats of solution by 0.13 eV on average and up to 0.5, 32 changes of volume by 0.6 Å³ and up to 3.8, with transition metals' the worst, and 18 bindings with a vacancy by 0.07 eV and up to 0.2, and all three heats at saturation were 0.3 to 0.7 eV too high; no compound was checked."}, "notes": ["One atom of Cr took the place of one of Si or Co in a supercell of 60 atoms that repeats every 9.9 Å, and the atoms were relaxed in the fixed cell. Each of two unlike sites was calculated.", "No site between the atoms was calculated. Each relaxation kept its starting symmetry, so a lower form with less would have been missed. Zero-point motion and the entropy of vibrations are left out."], "values": {"replaces": "Si", "heat_of_solution_from_its_element_eV": 0.67, "chemical_potential_of_the_replaced_atom_for_that_heat_from_its_element_eV": -0.25, "heat_of_solution_at_saturation_eV": 0.98, "change_of_volume_Å3_per_solute_atom": 0.4}, "structure": {"cell": {"a": 5.315}, "sites": [["Co", "4a", 0, 0, 0], ["Si", "8c", 0.25, 0.25, 0.25]], "relaxed_in": "r²SCAN", "starting_structure": "a measured one from the Crystallography Open Database"}, "ground_state": {"method": "r²SCAN", "program": "dft", "energy_above_hull_meV_per_atom": 0, "magnetic_order": "none"}, "notes_on_the_results": {"notes": ["Its heat of solution on Si is 0.67 eV, counted from antiferromagnetic bcc Cr (space group Im-3m). That is for the growth of the host that favours the solute most, with a chemical potential, counted from the element at 0 K, of −0.25 eV for Si, in equilibrium with solid CoSi from the Materials Project. It would be 1.19 eV on Co, in the growth that favours each. So those differences aren't site preferences. In a growth in which the host is poorest in Si, the Cr prefers the site of Si to that of Co by 1.01 eV. In a growth in which the host is poorest in Co, the Cr prefers the site of Si to that of Co by 0.27 eV. At saturation the heat on Si is 0.98 eV, with chemical potentials, counted from the elements at 0 K, of −0.31 eV for Cr and −0.25 eV for Si, in equilibrium with solid CoSi from the Materials Project and solid CrSi₂ from the Materials Project. The higher that is, the less dissolves. r²SCAN puts the magnetic metal Cr too low in energy beside many of its compounds, so a heat that is counted from it may be some tenths of an eV too high, above all where the solute loses its moment.", "Relaxing moves the nearest atoms: 4 Co by 0.05 Å inwards on average; 6 Si by 0.01 Å outwards on average. By the cell's stress and the host's bulk modulus, each atom of Cr would swell the crystal by 0.4 Å³, or 3% of a mean atom's volume. The Cr has next to no moment."]}, "run_times": {"this_property": ["Choice of a supercell: 4 s on 16 vCPUs (Intel Xeon).", "r²SCAN single point, 3 runs (3 atoms, 3,840 k-points): 14 to 20 s each on 4 vCPUs (Intel Xeon), summing to 48 s.", "r²SCAN single point, 4 runs (60 atoms): from 29 s (3×3×3 k-mesh, spin-polarised) to 1.9 min (192 k-points, spin-polarised) on 16 vCPUs (AMD EPYC), summing to 4.7 min.", "r²SCAN relaxation in a fixed cell, 7 runs (60 atoms, 3×3×3 k-mesh): from 18 s (4 steps) to 1.8 min (spin-polarised, 6 steps) on 16 vCPUs (AMD EPYC), summing to 5.7 min.", "Together these used 2.8 vCPU-hours.", "Its runs, timed or not, include those on the perfect crystal, but not any shared ones behind its elements' energies and its competing phases."]}}